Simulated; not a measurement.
{"step": "SiBr3I* → SiBr2I* + Br*", "face": "hexagonal MoSi₂(10-11)", "about": "Part of a network of reactions for the thermal atomic layer deposition of MoSi2 on itself. The slab was cut from the crystal at rev-vdW-DF2's lattice (a = 4.612, c = 6.600 Å), and is 6.8 Å thick, with its lowest 45% of atoms held and Si outermost. In rev-vdW-DF2 it had the lowest surface energy, by only 0.7%, of 24 endings of 6 low-index faces that aren't polar, each in its smallest cell, at chemical potentials midway between those of the film's equilibria with its two neighbouring solids. In rev-vdW-DF2's tests of this slab with Cl, CO and an adatom, a finer k-mesh than the energies' moved an energy of adsorption by up to 0.02 eV (1.5%), a wider cell (where the site was the same) by 0.02 eV (1.3%), and more held layers by 0.03 eV (2.0%), where the percentages are of those energies' mean size. The solid MoSi2 of a cycle's reactions is the usual form, against which this one's static energy is +0.028 eV an atom in rev-vdW-DF2. The film is taken to be this form of the crystal, though it may grow in another, or be amorphous.", "method": "Plane-wave PAW DFT in our DFT code. rev-vdW-DF2 made the structures and vibrations, from starts that learned potentials proposed, and r²SCAN+rVV10, optB88-vdW and RPBE are single points on those structures. optB88-vdW is close kin to rev-vdW-DF2, so their agreement shows little, and RPBE has no dispersion, so it binds large fragments too weakly. A star marks what is adsorbed. Each fragment is alone in its cell on a clean face, where a film that grows is crowded and rough. Energies are electronic, with no zero-point energy unless they say so. The slab is Mo18Si42, with its lowest 27 atoms held, in a cell of 1.07 nm² by 25 Å, with a dipole correction. Its k-mesh is 2×2 shifted for structures and 3×3 for energies, which are extrapolated from a Gaussian smearing of 0.2 eV. Each energy had a search for lower electronic states. rev-vdW-DF2's also tested for a magnet, and the other methods have spin only where it found one. Wavenumbers are with the slab held still, so by the reduced mass the stretch of a bond to one of its atoms is too low, by up to about half where that atom is much the lighter. Reactants and products are each at their lowest found, and apart, from runs that aren't among those timed here. For a metal complex that any cycle doses, a whole silane, H2, O2, O3 and N2O, that is only among the forms in which it lands from the gas. Free molecules and solids were relaxed in rev-vdW-DF2 too, in cells and meshes of their own, and each method has one cutoff for them and the slab. Atoms count as bonded within 1.22 times the sum of their covalent radii plus 0.1 Å, and hollows of different stacking aren't told apart.", "search": "The learned potential PET-MAD began 18 scans and 40 guesses with the bonds half made, and refined the lowest, which it also tried at 24 other places. Another learned potential climbed from 32 copies of the lowest tops. DFT tried 4 of the lowest paths, and a lower one may exist. Moves between sites and conformers are taken to be faster than the step. One calculator jumped between all these structures, which is the likely cause of any warning on its trajectory's energy.", "known_errors": ["Against 15 barriers of small molecules on Ru, Rh, Ir and NiAl, derived from measurements (three are those of functionals that match molecular beams, one of them RPBE), the mean absolute error was 0.41 eV (46% of the mean size) in rev-vdW-DF2, 0.50 (55%) in r²SCAN+rVV10, 0.35 (39%) in optB88-vdW and 0.16 (18%) in RPBE. On average rev-vdW-DF2 put the 7 from the gas 0.56 eV (77%) too low, the 5 splittings on the surface 0.29 eV (31%) too low and the 3 recombinations 0.28 eV (22%) too high. In rev-vdW-DF2, 29 differences between them of over 0.2 eV (0.87 on average) were 58% off, and 86% had the right sign. So rev-vdW-DF2 missed our pass mark (0.2 eV and 25%, with differences under 50% off and 85% right in sign). RPBE met it. Trends between faces are barely tested. No measured case had a halogen, a precursor or a large ligand, or was on Mo or a silicide.", "A random 162 steps were searched again on PET-MAD alone, about three times as hard and from another seed. In rev-vdW-DF2 its top was over 0.1 eV lower (about 14% of a typical barrier) in 24, and that much higher in 11. Only 10 of the lower ones were converged saddles that lead to the products, and those were at most 0.5 eV lower.", "As a test of the program alone, VASP made r²SCAN+rVV10 single points on the same structures for 1099 steps of smaller fragments without spin. Its barriers differed from our DFT code's by a mean 0.004 eV (0.6% of their mean size), and by at most 0.03."], "outcome": "The top is a saddle that was converged on DFT's forces, with a negative curvature along its mode. DFT relaxations from its two sides gave the structures before and after it. Those could stop at 0.05 eV/Å, so either may be a shelf and no true minimum.", "top_above_the_reactants_eV": {"rev-vdW-DF2": 0.48, "r²SCAN+rVV10": 0.61, "optB88-vdW": 0.49, "RPBE": 0.81, "range": "0.33 eV, 55% of their mean size (0.13 eV without RPBE)"}, "top_above_the_free_molecule_eV": {"rev-vdW-DF2": -0.13, "r²SCAN+rVV10": -0.01, "optB88-vdW": -0.25, "RPBE": 1.1, "range": "1.35 eV, 362% of their mean size (0.24 eV without RPBE)", "signs": "differ, but only by RPBE's"}, "reaction_energy_eV": {"rev-vdW-DF2": -1.33, "r²SCAN+rVV10": -1.49, "optB88-vdW": -1.24, "RPBE": -0.61, "range": "0.88 eV, 75% of their mean size (0.25 eV without RPBE)", "signs": "agree"}, "rates": {"about": "By transition-state theory, at kT/h over the highest in free energy of the top and the two sides, with no tunnelling, diffusion or count of equivalent paths. Where two fragments meet, a constant is per site, and is to be multiplied by both coverages. The adsorbate's atoms vibrate harmonically on a rigid slab, with imaginary modes and those under 50 cm⁻¹ raised to that, which understates the entropy of what is loosely bound.", "°C": [200, 300, 400], "forward": {"rev-vdW-DF2_zero_point_change_to_the_top_eV": -0.03, "rev-vdW-DF2_prefactor_over_the_top_at_300_°C_per_s": "5.2e+12", "log10_rate_constant_per_s": {"rev-vdW-DF2": [7.8, 8.7, 9.3], "r²SCAN+rVV10": [6.5, 7.6, 8.4], "optB88-vdW": [7.7, 8.6, 9.3], "RPBE": [4.3, 5.8, 6.8], "range": [3.5, 2.9, 2.5], "range_without_RPBE": [1.3, 1.1, 0.9]}}, "backward": {"rev-vdW-DF2_zero_point_change_to_the_top_eV": -0.01, "rev-vdW-DF2_prefactor_over_the_top_at_300_°C_per_s": "9.5e+12", "log10_rate_constant_per_s": {"rev-vdW-DF2": [-6.2, -2.8, -0.5], "r²SCAN+rVV10": [-9.2, -5.3, -2.6], "optB88-vdW": [-5.3, -2.1, 0.1], "RPBE": [-2.0, 0.6, 2.5], "range": [7.2, 5.9, 5.1], "range_without_RPBE": [3.9, 3.2, 2.7]}}, "from_the_gas": {"about": "Of an ideal gas that is trapped at every collision, and then either leaves or takes this step, on 15 sites a nm².", "collisions_per_site_and_s_at_10_Pa": [4100.0, 3700.0, 3400.0], "log10_chance_per_collision": {"rev-vdW-DF2": [-3.7, -3.7, -3.7], "r²SCAN+rVV10": [-4.9, -4.7, -4.6], "optB88-vdW": [-2.4, -2.7, -2.8], "RPBE": [-16.8, -14.5, -12.9], "range": [14.4, 11.8, 10.1], "range_without_RPBE": [2.5, 2.0, 1.8]}}}, "in_rev-vdW-DF2": {"apart": {"SiBr3I*": "no bond to the slab", "Br*": "Br to 1 Mo and 1 Si", "SiBr2I*": "Si to 1 Si; I to 1 Mo and 1 Si"}, "along_the_path": {"before": {"eV_against_the_top_on_the_structures_mesh": -0.05, "parting_Si2–Br4_Å": 2.3, "bonded": "Br to 1 Mo"}, "top": {"eV_against_the_top_on_the_structures_mesh": 0.0, "parting_Si2–Br4_Å": 2.56, "bonded": "Br to 1 Mo and 1 Si"}, "after": {"eV_against_the_top_on_the_structures_mesh": -1.44, "parting_Si2–Br4_Å": 3.63, "bonded": "Si to 1 Si; Br to 1 Mo and 1 Si"}}, "at_the_top": {"bonds_to_the_slab_Å": {"Br4–Si(s)": [2.65], "Br4–Mo(s)": [2.81]}, "own_bonds_Å": {"Br1–Si2": 2.26, "Si2–Br3": 2.24, "Si2–Br4": 2.56, "Si2–I5": 2.51}, "bader_charge_e": -0.38, "bader_charges_e": {"Br1": -0.61, "Si2": 1.62, "Br3": -0.61, "Br4": -0.44, "I5": -0.35}, "work_function_eV": {"clean": 5.07, "with_it": 5.17}, "d_band_centre_of_the_bonded_atoms_when_clean_eV": -0.1, "largest_move_of_a_slab_atom_Å": 0.86, "wavenumbers_cm-1": "25i 12 17 25 38 42 63 71 86 94 114 133 301 380 417", "structure_Å": "Br1 0.00 0.00 3.22; Si2 -0.44 2.20 3.02; Br3 -1.37 2.89 4.95; Br4 -2.45 2.27 1.43; I5 1.72 3.44 2.71; Mo(s) -1.81 3.13 -1.17; Si(s) -4.70 1.54 0.23"}}, "notes": ["SiBr3I* is taken as it lands from the gas, with no full bond from its Si to the slab. A form with one may be much lower, and may be the one in which it lands on another face.", "In RPBE the reactant lies above the free molecule at this structure, so that method's rates here mean little."], "doubts": ["Some of these results are doubtful; see the notes after them."], "notes_on_the_results": {"doubts": ["Br* moves an atom of the slab by 0.8 Å, so it doesn't simply lie on the face as that was cut.", "SiBr2I* moves an atom of the slab by 1.08 Å, so it doesn't simply lie on the face as that was cut.", "The top moves an atom of the slab by 0.86 Å, so it doesn't simply lie on the face as that was cut."]}, "run_times": ["a search for a fragment's poses with the learned potential PET-MAD (65 atoms): 310 s on 16 vCPUs (AMD EPYC).", "a search for a step's saddles with the learned potential PET-MAD (65 atoms): 749 s on 16 vCPUs (AMD EPYC).", "rev-vdW-DF2 search for a saddle and its ends in our DFT code, with the learned potential PET-MAD choosing the steps, 2 runs (65 atoms): 267 to 1,089 s each on 16 vCPUs (AMD EPYC, Intel Xeon).", "rev-vdW-DF2 relaxation of a slab in our DFT code (60 atoms): 35 s on 16 vCPUs (Intel Xeon).", "rev-vdW-DF2 single point on a slab in our DFT code, with a search for lower electronic states, 3 runs (60 to 65 atoms): 21 to 316 s each on 16 vCPUs (AMD EPYC, Intel Xeon).", "r²SCAN+rVV10 single point on a slab in our DFT code, with a search for lower electronic states, 2 runs (60 to 65 atoms): 94 to 330 s each on 16 vCPUs (Intel Xeon).", "optB88-vdW single point on a slab in our DFT code, with a search for lower electronic states, 2 runs (60 to 65 atoms): 33 to 38 s each on 16 vCPUs (AMD EPYC, Intel Xeon).", "RPBE single point on a slab in our DFT code, with a search for lower electronic states, 2 runs (60 to 65 atoms): 27 to 33 s each on 16 vCPUs (AMD EPYC, Intel Xeon).", "searches for saddles and their ends with a learned potential, and not DFT (65 atoms): 17 s on one shared H100.", "rev-vdW-DF2 force constants of an adsorbate by finite differences in our DFT code (65 atoms): 401 s on 16 vCPUs (AMD EPYC)."]}